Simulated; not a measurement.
{"series": "Binding of C₂H₃N₃, to give Co(III) with n × 1,2,4-triazole, at a net charge of +3", "what_changes": "the number of ligands, n", "about": "These values are gathered from the members' own records, and the series may have further members that aren't given here. A pair of members is compared in the methods that have both. The methods disagree on it if two put it in opposite orders, each by more than any stated margin, and it's otherwise too close to tell if one is within that margin. Signs are counted likewise. A percentage is null where the mean size is within the margin. Agreement between methods doesn't show that they're right.", "quantities": [{"quantity": "log₁₀ K of binding, with 12 outer waters", "methods_and_checks": ["Single points in def2-TZVPD and SMD water, with any CCSD(T) in a local approximation (DLPNO) and near its basis limit, on B3LYP-D4's structures and vibrations of the lowest forms that a learned potential proposed, at 25 °C. Any CCSD(T) has ωB97M-V's outer waters. All methods share their arrangements, which scatter by about 6 kJ/mol a solute, so small differences between members may be chance. Against 553 binding constants that were measured, or follow from measured constants, ωB97M-V's values with 12 outer waters were 2.5 powers of ten off on average (50% of their mean size), with a mean error of +1.8. The other methods' average misses were: PBE0-D3(BJ) 3.3, r²SCAN-D4 2.9, CCSD(T) 2.5 (on 131). Between like-charged cases that differ only in the ion or the ligand, the 2741 changes were off by 67% of their measured mean size, and 92% of the 1754 of a power of ten or more had the right sign. Within one oxidation state, the 2708 changes were off by 67% of their measured mean size, and 92% of the 1736 of a power of ten or more had the right sign. The check of ωB97M-V, whose marks were 2 powers of ten, 50% and 85%, was missed."], "members": [{"member": "n = 1", "note": "[Co(H₂O)₆]³⁺ + C₂H₃N₃ ⇌ [Co(C₂H₃N₃)(H₂O)₅]³⁺ + H₂O.", "ωB97M-V": 6.4, "PBE0-D3(BJ)": 6.4, "r²SCAN-D4": 6.7, "CCSD(T)": 7.3}, {"member": "n = 2", "note": "[Co(C₂H₃N₃)(H₂O)₅]³⁺ + C₂H₃N₃ ⇌ [Co(C₂H₃N₃)₂(H₂O)₄]³⁺ + H₂O.", "ωB97M-V": 6.1, "PBE0-D3(BJ)": 6.6, "r²SCAN-D4": 6.3}], "agreement": {"margin": 0.5, "all methods": {"on_each_member's_sign": {"agree": 2, "disagree": 0}, "on_each_pair's_order": {"agree": 0, "disagree": 0, "too_close_to_tell": 1}}, "PBE0-D3(BJ) against ωB97M-V": {"on_each_member's_sign": {"agree": 2, "disagree": 0}, "on_each_pair's_order": {"agree": 0, "disagree": 0, "too_close_to_tell": 1}, "mean_difference": 0.25, "mean_absolute_difference_as_percent_of_the_mean_size": 4.0, "mean_absolute_difference_in_changes_between_members_as_percent_of_their_mean_size": null}, "r²SCAN-D4 against ωB97M-V": {"on_each_member's_sign": {"agree": 2, "disagree": 0}, "on_each_pair's_order": {"agree": 0, "disagree": 0, "too_close_to_tell": 1}, "mean_difference": 0.25, "mean_absolute_difference_as_percent_of_the_mean_size": 4.0, "mean_absolute_difference_in_changes_between_members_as_percent_of_their_mean_size": null}}}, {"quantity": "log₁₀ K of binding, with no outer waters", "methods_and_checks": ["Single points in def2-TZVPD and SMD water, with any CCSD(T) in a local approximation (DLPNO) and near its basis limit, on B3LYP-D4's structures and vibrations of the lowest forms that a learned potential proposed, at 25 °C. Each species' form was chosen by ωB97M-V, allowing for outer waters, and so needn't be its lowest without them, or in another method. Against 553 binding constants that were measured, or follow from measured constants, ωB97M-V's values with no outer waters were 9.3 powers of ten off on average (185% of their mean size), with a mean error of +9.3. The other methods' average misses were: PBE0-D3(BJ) 10.0, r²SCAN-D4 10.1, LC-ωPBE-D3(BJ) 10.4, CCSD(T) 9.1 (on 188). Between like-charged cases that differ only in the ion or the ligand, the 2741 changes were off by 121% of their measured mean size, and 93% of the 1754 of a power of ten or more had the right sign. Within one oxidation state, the 2708 changes were off by 120% of their measured mean size, and 93% of the 1736 of a power of ten or more had the right sign. The check of ωB97M-V, whose marks were 2 powers of ten, 50% and 85%, was missed."], "members": [{"member": "n = 1", "note": "[Co(H₂O)₆]³⁺ + C₂H₃N₃ ⇌ [Co(C₂H₃N₃)(H₂O)₅]³⁺ + H₂O.", "ωB97M-V": 7.4, "PBE0-D3(BJ)": 8.4, "r²SCAN-D4": 7.9, "LC-ωPBE-D3(BJ)": 9.6, "CCSD(T)": 8.3}, {"member": "n = 2", "note": "[Co(C₂H₃N₃)(H₂O)₅]³⁺ + C₂H₃N₃ ⇌ [Co(C₂H₃N₃)₂(H₂O)₄]³⁺ + H₂O.", "ωB97M-V": 7.9, "PBE0-D3(BJ)": 8.8, "r²SCAN-D4": 8.5, "LC-ωPBE-D3(BJ)": 10.0}], "agreement": {"margin": 0.5, "all methods": {"on_each_member's_sign": {"agree": 2, "disagree": 0}, "on_each_pair's_order": {"agree": 0, "disagree": 0, "too_close_to_tell": 1}}, "PBE0-D3(BJ) against ωB97M-V": {"on_each_member's_sign": {"agree": 2, "disagree": 0}, "on_each_pair's_order": {"agree": 0, "disagree": 0, "too_close_to_tell": 1}, "mean_difference": 0.95, "mean_absolute_difference_as_percent_of_the_mean_size": 12.4, "mean_absolute_difference_in_changes_between_members_as_percent_of_their_mean_size": null}, "r²SCAN-D4 against ωB97M-V": {"on_each_member's_sign": {"agree": 2, "disagree": 0}, "on_each_pair's_order": {"agree": 0, "disagree": 0, "too_close_to_tell": 1}, "mean_difference": 0.55, "mean_absolute_difference_as_percent_of_the_mean_size": 7.2, "mean_absolute_difference_in_changes_between_members_as_percent_of_their_mean_size": null}, "LC-ωPBE-D3(BJ) against ωB97M-V": {"on_each_member's_sign": {"agree": 2, "disagree": 0}, "on_each_pair's_order": {"agree": 0, "disagree": 0, "too_close_to_tell": 1}, "mean_difference": 2.15, "mean_absolute_difference_as_percent_of_the_mean_size": 28.1, "mean_absolute_difference_in_changes_between_members_as_percent_of_their_mean_size": null}}}, {"quantity": "the product's shortest bond from the centre to that ligand, in Å", "methods_and_checks": ["B3LYP-D4 in C-PCM water, with no outer waters. Each species' form was chosen by ωB97M-V, allowing for outer waters, and so needn't be its lowest without them, or in another method."], "members": [{"member": "n = 1", "note": "In [Co(C₂H₃N₃)(H₂O)₅]³⁺.", "B3LYP-D4": 1.899}, {"member": "n = 2", "note": "In [Co(C₂H₃N₃)₂(H₂O)₄]³⁺.", "B3LYP-D4": 1.901}]}]}